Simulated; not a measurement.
{"material": "amorphous SiO₂/largely crystalline HfO₂ with an oxide layer of 50% Ba and 50% Ca", "family": "dipole layers between amorphous silica and largely crystalline hafnia", "design": {"dopant": "Ca", "codopant": "Ba", "share": 50}, "added_cations_1e14_per_cm2": {"Ba": 3.63, "Ca": 3.63}, "method": "Learned potentials made this structure. NEP89 quenched the two films, and PET-MAD relaxed them, and then, with every mass set to 25 u, melted the middle of the stack at 5000 K, held it at 3200 K for 4.5 ps, cooled it to 1400 K in 9 ps and then to 100 K, and relaxed it. r²SCAN at 500 eV (PAW, Γ point, dipole correction) then relaxed it for up to 12 steps, towards 0.12 eV/Å. Atoms tagged 0 stayed where the potentials put them, and those tagged 2 moved as one body. The undoped stacks' and crystalline oxides' values were calculated beforehand in the DFT code, with the same PAW files. A threshold shift is the vacuum step of a blank, which is the same stack with a layer of HfO₂, less this stack's.", "check_against_measurements": "This method missed its check: for six elements, differences between mean shifts were 0.32 V off, where 0.25 was allowed and predicting no change gives 0.44. That supports a large change's direction, and not its size. The other quantities are unchecked. No measured shift was compared for Ba. No measured shift was compared for Ca.", "limits": "There is no silicon channel, gate metal or fixed charge, and the layer was put at the interface by hand. The potentials have no explicit long-range electrostatics. PET-MAD's energies favour large dipoles more than r²SCAN's do, so it probably exaggerates differences between layers. The slab's free faces can set its gap. The melt's height is fixed by an assumed volume for each oxide, which the added thickness mostly repeats.", "note": "This is one small glass. Its step scatters from glass to glass by 0.6 to 1.2 V, depending on the layer, so only the mean of many is a prediction. A state's shares are as the DFT code divides it among the atoms, and another division would give other shares.", "zero_of_the_shifts": "The blank only adds HfO₂ to HfO₂, which should shift nothing, yet its vacuum step lies 0.26 ± 0.05 V from that of the stack with no layer, for an unknown cause. So the zero of these shifts is unsure by about that much, and those from the blank were mostly more negative than the measured ones.", "threshold_shift_of_all_cells_V": {"mean": -1.093, "standard_error": 0.077, "cells": 128, "mean_from_the_stack_with_no_layer": -0.828}, "r2SCAN": {"vacuum_step_hafnia_less_silica_eV": -0.828, "slab_gap_eV": 4.213, "highest_filled_state_shares": {"Si": 0.05, "O": 0.94, "Hf": 0.0, "Ca": 0.01, "Ba": 0.0}, "lowest_empty_state_shares": {"Si": 0.01, "O": 0.43, "Hf": 0.53, "Ca": 0.0, "Ba": 0.03}, "threshold_shift_V": -0.788, "largest_force_left_eV_per_angstrom": 0.1, "dopants": {"Ba": {"effective_coordination_number": 5.64, "oxygen_bond_angstrom": 2.732, "share_of_its_oxygens_on_Si": 0.41, "share_of_its_oxygens_on_Hf": 0.77}, "Ca": {"effective_coordination_number": 5.02, "oxygen_bond_angstrom": 2.384, "share_of_its_oxygens_on_Si": 0.59, "share_of_its_oxygens_on_Hf": 0.47}}, "Si_O_Si_bridges": 42, "oxygens_on_one_Si": 12, "O_O_bonds": 0}, "structure_from_the_learned_potentials": {"cell_angstrom": [10.5, 10.5, 29.0], "elements": "Si O Si O O O O O O Si O O O O Si Si O Si O Si O O O O Si O Si Si O O Si O O Si Si Si O O O Si O Si O O O Si Si Si Si O O O O O O O O O O O Si Si O O Si O O Si O O O O Hf O O O O O O O O O O O Hf Hf Hf O Hf O O O O O Hf Hf O O Hf O Hf O O O Hf O O O O Hf Hf O O Hf O O O O Hf Hf O O Hf Hf O O Hf O O Hf O O O Hf Hf O O O Hf O Hf O Hf O O Ca O O Ba O O Ca O Ba Ba O Ca Ba O Ca", "tags": "1110101011001010111000011000011000001001101011011110011011100010000111001111212221121112122211122121222212112221222121112112111221111221122122221111111111111111", "positions_angstrom": [[6.849, 9.051, 10.869], [10.488, 1.071, 10.365], [2.59, 8.802, 11.615], [9.895, 1.526, 6.141], [6.946, 1.301, 14.34], [2.95, 8.216, 5.419], [3.699, 8.682, 12.729], [3.954, 6.67, 8.844], [7.601, 3.518, 13.092], [0.314, 0.601, 11.928], [7.539, 0.433, 5.372], [5.524, 9.154, 5.344], [1.552, 7.392, 11.829], [8.316, 4.594, 7.784], [2.261, 2.321, 13.809], [4.426, 3.384, 8.667], [3.343, 2.858, 12.674], [7.314, 4.358, 9.049], [2.039, 2.459, 10.321], [0.412, 2.685, 6.684], [1.203, 8.597, 7.33], [1.874, 0.763, 8.308], [1.94, 2.366, 6.268], [7.704, 5.855, 9.77], [8.86, 6.828, 10.349], [10.326, 4.081, 6.119], [7.068, 9.426, 5.814], [8.041, 10.284, 8.414], [0.317, 2.795, 8.313], [5.699, 8.348, 9.923], [2.974, 3.408, 11.202], [9.375, 7.399, 7.364], [2.1, 6.208, 6.913], [9.219, 7.242, 5.747], [4.06, 9.236, 6.074], [2.875, 1.327, 7.118], [1.456, 9.958, 11.705], [3.12, 4.274, 8.338], [8.546, 5.795, 5.422], [6.153, 5.204, 16.013], [6.308, 9.855, 12.105], [1.636, 7.568, 6.14], [9.382, 0.42, 12.587], [5.764, 4.244, 8.314], [7.539, 3.19, 10.08], [7.414, 2.839, 14.564], [8.265, 1.59, 6.25], [4.3, 8.231, 9.103], [1.138, 6.023, 10.972], [4.359, 3.391, 10.338], [7.633, 10.173, 9.951], [0.289, 7.352, 5.214], [3.415, 0.221, 6.075], [10.003, 5.856, 11.13], [3.116, 8.807, 10.07], [9.588, 9.929, 8.078], [1.086, 9.608, 14.343], [8.92, 2.884, 15.227], [0.986, 1.818, 12.857], [7.849, 1.303, 7.828], [10.303, 8.498, 8.128], [2.657, 5.803, 8.388], [1.454, 6.132, 9.404], [7.112, 9.356, 7.446], [8.732, 4.411, 6.241], [4.313, 8.902, 7.625], [8.168, 8.371, 5.213], [1.018, 1.738, 9.315], [6.211, 3.646, 15.473], [9.929, 7.894, 9.635], [4.19, 2.051, 7.764], [7.878, 3.098, 5.748], [0.652, 7.594, 13.893], [0.629, 5.603, 20.048], [1.082, 8.006, 19.538], [7.037, 3.443, 19.481], [0.803, 4.19, 23.786], [0.386, 0.386, 16.833], [4.304, 4.19, 23.786], [0.804, 9.439, 23.787], [9.556, 1.781, 21.777], [4.282, 5.641, 20.15], [5.995, 5.241, 17.623], [7.804, 9.438, 23.786], [6.172, 5.202, 19.534], [7.626, 9.907, 18.478], [5.932, 1.809, 19.678], [4.305, 9.439, 23.786], [2.601, 1.752, 19.581], [6.055, 9.756, 21.967], [6.053, 1.783, 21.777], [9.555, 9.756, 21.966], [1.622, 8.572, 16.996], [4.364, 0.347, 20.108], [2.046, 10.246, 15.878], [2.554, 8.288, 23.357], [4.301, 6.999, 23.724], [9.369, 9.096, 19.138], [9.555, 3.039, 23.359], [2.462, 5.777, 17.651], [4.305, 5.624, 22.256], [7.806, 4.189, 23.787], [7.807, 6.997, 23.727], [4.306, 1.749, 23.734], [9.668, 7.064, 19.519], [2.554, 4.508, 21.968], [4.294, 2.882, 19.218], [1.547, 2.98, 18.56], [9.555, 4.503, 21.964], [6.055, 3.038, 23.36], [9.555, 8.288, 23.358], [5.979, 0.682, 17.989], [0.804, 6.997, 23.731], [4.306, 0.377, 22.261], [2.549, 7.034, 21.773], [2.123, 6.92, 14.975], [0.805, 1.748, 23.732], [7.702, 0.701, 20.064], [4.519, 9.672, 18.273], [0.732, 9.732, 18.512], [2.556, 1.786, 21.779], [4.026, 9.293, 16.253], [8.029, 7.848, 15.906], [2.554, 3.04, 23.361], [1.664, 3.447, 14.763], [2.747, 0.344, 18.058], [2.492, 6.515, 19.542], [6.056, 4.506, 21.969], [6.055, 7.032, 21.775], [3.248, 7.27, 16.521], [3.657, 7.898, 18.591], [6.485, 8.345, 14.807], [0.908, 0.56, 20.059], [7.806, 0.374, 22.259], [0.804, 5.626, 22.257], [4.737, 5.926, 15.569], [7.941, 5.936, 20.099], [7.805, 1.747, 23.729], [0.806, 0.376, 22.26], [8.201, 9.759, 16.63], [7.807, 5.623, 22.257], [9.558, 7.031, 21.775], [6.054, 8.289, 23.357], [2.556, 9.76, 21.97], [7.921, 7.841, 11.276], [9.294, 0.33, 14.933], [10.399, 5.794, 13.892], [9.418, 8.224, 14.656], [5.672, 6.779, 13.123], [9.177, 6.821, 17.622], [2.066, 4.781, 11.492], [5.342, 10.17, 14.176], [7.477, 5.899, 15.463], [3.53, 3.451, 16.731], [9.675, 2.992, 19.591], [3.049, 1.217, 14.726], [7.444, 1.599, 11.723], [0.036, 4.906, 16.262], [6.259, 8.565, 18.504], [9.848, 3.845, 13.124]]}, "structure_after_r2SCAN": {"cell_angstrom": [10.5, 10.5, 29.0], "elements": "Si O Si O O O O O O Si O O O O Si Si O Si O Si O O O O Si O Si Si O O Si O O Si Si Si O O O Si O Si O O O Si Si Si Si O O O O O O O O O O O Si Si O O Si O O Si O O O O Hf O O O O O O O O O O O Hf Hf Hf O Hf O O O O O Hf Hf O O Hf O Hf O O O Hf O O O O Hf Hf O O Hf O O O O Hf Hf O O Hf Hf O O Hf O O Hf O O O Hf Hf O O O Hf O Hf O Hf O O Ca O O Ba O O Ca O Ba Ba O Ca Ba O Ca", "tags": "1110101011001010111000011000011000001001101011011110011011100010000111001111212221121112122211122121222212112221222121112112111221111221122122221111111111111111", "positions_angstrom": [[6.832, 9.016, 10.853], [10.416, 1.028, 10.288], [2.499, 8.761, 11.594], [9.895, 1.526, 6.141], [6.766, 1.152, 14.263], [2.95, 8.216, 5.419], [3.603, 8.683, 12.715], [3.954, 6.67, 8.844], [7.38, 3.391, 13.047], [0.186, 0.519, 11.845], [7.539, 0.433, 5.372], [5.524, 9.154, 5.344], [1.498, 7.334, 11.796], [8.316, 4.594, 7.784], [2.113, 2.204, 13.735], [4.426, 3.384, 8.667], [3.249, 2.747, 12.652], [7.309, 4.354, 9.045], [1.978, 2.435, 10.316], [0.412, 2.685, 6.684], [1.203, 8.597, 7.33], [1.874, 0.763, 8.308], [1.94, 2.366, 6.268], [7.684, 5.852, 9.755], [8.853, 6.814, 10.324], [10.326, 4.081, 6.119], [7.068, 9.426, 5.814], [8.041, 10.284, 8.414], [0.317, 2.795, 8.313], [5.692, 8.315, 9.899], [2.938, 3.346, 11.188], [9.375, 7.399, 7.364], [2.1, 6.208, 6.913], [9.219, 7.242, 5.747], [4.06, 9.236, 6.074], [2.875, 1.327, 7.118], [1.342, 9.893, 11.606], [3.12, 4.274, 8.338], [8.546, 5.795, 5.422], [5.913, 5.044, 15.873], [6.238, 9.804, 12.068], [1.636, 7.568, 6.14], [9.238, 0.354, 12.472], [5.764, 4.244, 8.314], [7.512, 3.185, 10.076], [7.209, 2.689, 14.509], [8.265, 1.59, 6.25], [4.285, 8.229, 9.101], [1.119, 5.966, 10.938], [4.334, 3.324, 10.334], [7.6, 10.153, 9.938], [0.289, 7.352, 5.214], [3.415, 0.221, 6.075], [9.985, 5.82, 11.077], [3.09, 8.775, 10.065], [9.588, 9.929, 8.078], [0.862, 9.439, 14.189], [8.716, 2.738, 15.16], [0.857, 1.73, 12.766], [7.849, 1.303, 7.828], [10.303, 8.498, 8.128], [2.657, 5.803, 8.388], [1.434, 6.111, 9.377], [7.112, 9.356, 7.446], [8.732, 4.411, 6.241], [4.313, 8.902, 7.625], [8.168, 8.371, 5.213], [0.983, 1.71, 9.3], [5.996, 3.464, 15.414], [9.925, 7.89, 9.628], [4.19, 2.051, 7.764], [7.878, 3.098, 5.748], [0.406, 7.425, 13.781], [0.401, 5.362, 19.873], [0.842, 7.77, 19.366], [6.787, 3.211, 19.266], [0.573, 3.935, 23.619], [0.157, 0.19, 16.685], [4.074, 3.936, 23.619], [0.574, 9.185, 23.62], [9.326, 1.526, 21.61], [4.043, 5.402, 19.984], [5.781, 5.121, 17.483], [7.574, 9.184, 23.619], [5.942, 4.981, 19.392], [7.382, 9.674, 18.333], [5.699, 1.573, 19.518], [4.075, 9.184, 23.619], [2.358, 1.509, 19.424], [5.825, 9.502, 21.8], [5.822, 1.528, 21.61], [9.325, 9.501, 21.799], [1.373, 8.367, 16.837], [4.135, 0.098, 19.944], [1.815, 10.051, 15.746], [2.323, 8.034, 23.19], [4.071, 6.744, 23.557], [9.115, 8.847, 19.014], [9.325, 2.784, 23.192], [2.249, 5.561, 17.49], [4.075, 5.369, 22.089], [7.576, 3.935, 23.62], [7.577, 6.743, 23.56], [4.076, 1.494, 23.566], [9.442, 6.825, 19.376], [2.324, 4.253, 21.801], [4.054, 2.641, 19.102], [1.315, 2.752, 18.419], [9.325, 4.248, 21.797], [5.825, 2.784, 23.193], [9.325, 8.033, 23.191], [5.751, 0.452, 17.826], [0.574, 6.742, 23.564], [4.076, 0.122, 22.094], [2.318, 6.78, 21.606], [1.87, 6.745, 14.848], [0.575, 1.494, 23.565], [7.472, 0.472, 19.909], [4.281, 9.452, 18.113], [0.459, 9.495, 18.353], [2.326, 1.532, 21.612], [3.788, 9.081, 16.105], [7.828, 7.659, 15.779], [2.324, 2.786, 23.194], [1.516, 3.334, 14.678], [2.521, 0.133, 17.891], [2.264, 6.291, 19.386], [5.826, 4.252, 21.802], [5.825, 6.777, 21.608], [3.028, 7.062, 16.367], [3.408, 7.689, 18.44], [6.272, 8.204, 14.724], [0.672, 0.314, 19.9], [7.576, 0.119, 22.092], [0.574, 5.371, 22.09], [4.493, 5.737, 15.414], [7.72, 5.686, 19.934], [7.574, 1.493, 23.562], [0.576, 0.121, 22.093], [8.021, 9.556, 16.517], [7.577, 5.368, 22.09], [9.328, 6.777, 21.608], [5.824, 8.034, 23.19], [2.326, 9.505, 21.802], [7.919, 7.825, 11.254], [9.061, 0.144, 14.809], [10.134, 5.642, 13.823], [9.159, 8.096, 14.487], [5.568, 6.661, 13.005], [8.954, 6.61, 17.462], [2.101, 4.763, 11.452], [5.146, 10.029, 14.111], [7.206, 5.748, 15.265], [3.354, 3.244, 16.638], [9.419, 2.729, 19.408], [2.844, 1.061, 14.645], [7.263, 1.533, 11.681], [-0.104, 4.712, 16.219], [6.027, 8.326, 18.325], [9.63, 3.682, 13.094]]}, "run_times": ["melt and quench of 2 cells with the learned potential PET-MAD, 64 runs (160 atoms): 1,966 to 6,242 s each on 4 vCPUs (AMD EPYC, Intel Xeon).", "r²SCAN relaxation, 128 runs (160 atoms): 118 to 1,112 s each on 16 vCPUs (AMD EPYC, Intel Xeon).", "HSE06 single point, 4 runs (160 atoms): 519 to 1,405 s each on 16 vCPUs (AMD EPYC, Intel Xeon)."]}